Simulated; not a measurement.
{"material": "amorphous Si₀.₉Hf₀.₁O₂ on GaP", "family": "amorphous insulators on silicon, germanium and other cubic channels", "design": {"channel": "GaP", "host": "Si", "guest": "Hf", "share": 0.1, "nitrogen": 0}, "what": "one periodic stack of amorphous Si₀.₉Hf₀.₁O₂ and GaP(001), with two interfaces", "formula": "Ga48Hf4O100P40Si40", "method": "A stack is periodic, with two abrupt interfaces on GaP(001), and has no native oxide, interlayer, hydrogen or fixed charge. Both of the channel's faces end in Ga. The insulator has just enough extra anions to take the electrons of the faces' cut bonds. The insulator was melted and quenched between the faces by the learned potential PET-MAD, with every mass set to 25 u, under restraints that keep the channel whole, its back bonds free of anions, the anions apart and the film unpolarised. Then r²SCAN relaxed it for up to about eight steps at one k-point, with the channel's inner planes held, and lined up the two sides by the potentials at their atoms. The insulator's edges are medians over 6 cells of the glass alone, which PET-MAD quenched and r²SCAN relaxed. They are from PBE0 with 1/ε∞ of exact exchange, in one snapshot of PET-MAD's zero-point and 300 K vibrations. The channel's edges are HSE06's at r²SCAN's lattice, with the valence edge raised as spin–orbit coupling raises r²SCAN's. The code is our DFT code, but for the channel's lattice and spin–orbit shift and the glass's ε∞, which are VASP's.", "check_against_measurements": {"summary": "This method failed its check, against internal photoemission from one group on 12 channels and photoemission from seven groups on silicon. Between channels, a change in the insulator's conduction edge over the channel's valence edge was 0.68 eV off (root mean square), where 0.5 was allowed and predicting no change gives 0.70. A change of insulator was 0.69 eV off for electrons, against 0.64, and 0.87 for holes, against 0.92. Without silica, both were about twice as far off as predicting no change. Against internal photoemission, the conduction edges of insulators other than silica lay 0.5 eV too low on silicon, on average, and 0.5 eV too high on germanium. Barriers for holes were 0.7 eV too high on average, and Al₂O₃'s and HfO₂'s on silicon 0.9 to 2.3 eV too high. Nine of the alloy channels weren't compared, SiGe among them. The channel's gap, which the barrier for electrons subtracts, is unchecked, as are the density, the permittivity and the bonds.", "properties": {}}, "caveats": ["The potential feels no long-range field, and it sets where the ions near the interface end up, and so the interface's dipole. Melting eight pairs again in r²SCAN moved their mean barriers by up to 0.7 eV, and the standard errors leave that out.", "A stack has a gap if r²SCAN gives it over 0.3 eV at its one k-point. The others are averaged in, and the mean is unsound if they are the majority.", "By our own rule, a cell is partly crystallised if its cations' strongest Bragg peak is over half a perfect crystal's. Glassy ones have 0.15 to 0.4 of it, and some lie between.", "The hybrid's gaps of these glasses can miss those of real films by about 2 eV either way. Silica's is 9.9 eV against a measured 8.9 (Afanas'ev and Stesmans, 2000)."], "this_stack": {"electron_barrier_ev": 2.963, "hole_barrier_ev": 3.932, "r2scan_gap_at_one_k_point_ev": 2.009}, "mean_of_all_stacks": {"electron_barrier_ev": 2.762, "hole_barrier_ev": 4.133, "percent_with_a_gap": 100.0}, "partly_crystallised": false, "strongest_bragg_peak_of_the_cations": 0.216, "mean_atom_of_the_channel_faces": {"bonds_to_insulator_anions": 2.125, "bonds_to_insulator_cations": 0.312, "bonds_along_the_face": 0.0, "share_with_under_four_bonds": 0.125}, "largest_force_left_ev_angstrom": 0.041, "quench_ps": 13.8, "structure_from_learned_potential": {"lattice_angstrom": [[10.9, 0.0, 0.0], [0.0, 10.9, 0.0], [0.0, 0.0, 32.543]], "sites_fractional": [["Ga", 0.004, 0.009, 0.4046], ["Ga", 0.2328, 0.2262, 0.4083], ["Ga", 0.0078, 0.4719, 0.4341], ["Ga", 0.2558, 0.7573, 0.4189], ["Ga", 0.5527, 0.0312, 0.4243], ["Ga", 0.7491, 0.25, 0.4092], ["Ga", 0.5476, 0.4887, 0.4419], ["Ga", 0.7901, 0.7797, 0.407], ["P", 0.1208, 0.3781, 0.3766], ["P", 0.3904, 0.1172, 0.3794], ["P", 0.1343, 0.8744, 0.3735], ["P", 0.3851, 0.6239, 0.3842], ["P", 0.6215, 0.3918, 0.3776], ["P", 0.8754, 0.1294, 0.3683], ["P", 0.6282, 0.8805, 0.3771], ["P", 0.8947, 0.6165, 0.3806], ["Ga", 0.0049, 0.2564, 0.3321], ["Ga", 0.2598, 0.0036, 0.3339], ["Ga", 0.0019, 0.7472, 0.3342], ["Ga", 0.2564, 0.5083, 0.338], ["Ga", 0.5031, 0.2581, 0.3365], ["Ga", 0.7491, 0.999, 0.3321], ["Ga", 0.4957, 0.7477, 0.3372], ["Ga", 0.7534, 0.5052, 0.3363], ["P", 0.125, 0.125, 0.2931], ["P", 0.375, 0.375, 0.2931], ["P", 0.125, 0.625, 0.2931], ["P", 0.375, 0.875, 0.2931], ["P", 0.625, 0.125, 0.2931], ["P", 0.875, 0.375, 0.2931], ["P", 0.625, 0.625, 0.2931], ["P", 0.875, 0.875, 0.2931], ["Ga", 0.0, 0.0, 0.2512], ["Ga", 0.25, 0.25, 0.2512], ["Ga", 0.0, 0.5, 0.2512], ["Ga", 0.25, 0.75, 0.2512], ["Ga", 0.5, 0.0, 0.2512], ["Ga", 0.75, 0.25, 0.2512], ["Ga", 0.5, 0.5, 0.2512], ["Ga", 0.75, 0.75, 0.2512], ["P", 0.125, 0.375, 0.2093], ["P", 0.375, 0.125, 0.2093], ["P", 0.125, 0.875, 0.2093], ["P", 0.375, 0.625, 0.2093], ["P", 0.625, 0.375, 0.2093], ["P", 0.875, 0.125, 0.2093], ["P", 0.625, 0.875, 0.2093], ["P", 0.875, 0.625, 0.2093], ["Ga", 0.0, 0.25, 0.1675], ["Ga", 0.25, 0.0, 0.1675], ["Ga", 0.0, 0.75, 0.1675], ["Ga", 0.25, 0.5, 0.1675], ["Ga", 0.5, 0.25, 0.1675], ["Ga", 0.75, 0.0, 0.1675], ["Ga", 0.5, 0.75, 0.1675], ["Ga", 0.75, 0.5, 0.1675], ["P", 0.125, 0.125, 0.1256], ["P", 0.375, 0.375, 0.1256], ["P", 0.125, 0.625, 0.1256], ["P", 0.375, 0.875, 0.1256], ["P", 0.625, 0.125, 0.1256], ["P", 0.875, 0.375, 0.1256], ["P", 0.625, 0.625, 0.1256], ["P", 0.875, 0.875, 0.1256], ["Ga", 0.0013, 0.0003, 0.0849], ["Ga", 0.2516, 0.2513, 0.0818], ["Ga", 0.9966, 0.5014, 0.082], ["Ga", 0.2513, 0.7488, 0.0843], ["Ga", 0.4978, 0.0002, 0.0858], ["Ga", 0.7451, 0.2613, 0.083], ["Ga", 0.5118, 0.4835, 0.0845], ["Ga", 0.7562, 0.747, 0.0839], ["P", 0.1197, 0.3753, 0.0402], ["P", 0.3929, 0.1299, 0.0402], ["P", 0.1299, 0.8834, 0.0422], ["P", 0.3772, 0.6044, 0.0504], ["P", 0.6286, 0.3737, 0.0323], ["P", 0.8755, 0.1334, 0.0467], ["P", 0.6113, 0.8594, 0.0478], ["P", 0.8862, 0.6384, 0.0361], ["Ga", 0.0115, 0.2317, 0.0005], ["Ga", 0.2875, 0.9801, 0.0045], ["Ga", 0.0304, 0.7591, 0.9936], ["Ga", 0.2555, 0.5042, 0.999], ["Ga", 0.5248, 0.2073, 0.985], ["Ga", 0.7383, 0.9989, 0.0198], ["Ga", 0.505, 0.7111, 0.0045], ["Ga", 0.7403, 0.5361, 0.9955], ["O", 0.8174, 0.9145, 0.9794], ["O", 0.8084, 0.4867, 0.9478], ["Si", 0.8196, 0.3648, 0.9223], ["O", 0.6398, 0.4259, 0.6173], ["O", 0.8827, 0.3811, 0.8775], ["O", 0.6152, 0.5891, 0.8039], ["Hf", 0.0347, 0.794, 0.6632], ["O", 0.0453, 0.0704, 0.7643], ["O", 0.4017, 0.3172, 0.7217], ["Hf", 0.8136, 0.9417, 0.8374], ["O", 0.9205, 0.7779, 0.8185], ["O", 0.8395, 0.6395, 0.7604], ["Si", 0.8131, 0.408, 0.4778], ["O", 0.8712, 0.863, 0.6669], ["O", 0.6435, 0.0728, 0.9716], ["O", 0.1114, 0.6163, 0.8053], ["O", 0.4034, 0.9069, 0.6967], ["Si", 0.8416, 0.3361, 0.8321], ["O", 0.131, 0.3671, 0.8287], ["O", 0.2939, 0.4081, 0.527], ["O", 0.0564, 0.2029, 0.5156], ["Si", 0.8733, 0.4994, 0.7591], ["O", 0.3048, 0.7977, 0.919], ["O", 0.3161, 0.5177, 0.6847], ["O", 0.4524, 0.2788, 0.9411], ["Si", 0.1766, 0.7304, 0.5845], ["O", 0.1078, 0.1137, 0.4362], ["Si", 0.429, 0.2031, 0.691], ["O", 0.8849, 0.078, 0.4842], ["Si", 0.5421, 0.9592, 0.7028], ["O", 0.4574, 0.7644, 0.7872], ["O", 0.0321, 0.1877, 0.8816], ["O", 0.6711, 0.0208, 0.8662], ["O", 0.8384, 0.0741, 0.9214], ["O", 0.3044, 0.1212, 0.6841], ["Si", 0.9956, 0.4966, 0.6492], ["Si", 0.3276, 0.3439, 0.9239], ["O", 0.5312, 0.9438, 0.4709], ["Si", 0.8378, 0.3104, 0.6982], ["Si", 0.9168, 0.1396, 0.7694], ["O", 0.3536, 0.4886, 0.6031], ["O", 0.1602, 0.9103, 0.6868], ["Si", 0.5585, 0.872, 0.7881], ["O", 0.018, 0.8839, 0.5055], ["O", 0.0303, 0.8299, 0.944], ["O", 0.7896, 0.4152, 0.7299], ["O", 0.4498, 0.5466, 0.7494], ["O", 0.7135, 0.7235, 0.6259], ["Si", 0.3099, 0.948, 0.912], ["Si", 0.5655, 0.6524, 0.5175], ["Si", 0.9078, 0.1838, 0.5196], ["O", 0.488, 0.2623, 0.6497], ["O", 0.6923, 0.2897, 0.9147], ["O", 0.0972, 0.7455, 0.8711], ["O", 0.7602, 0.9545, 0.6028], ["O", 0.2252, 0.7955, 0.4715], ["O", 0.0064, 0.6199, 0.6778], ["Si", 0.654, 0.7113, 0.9166], ["Si", 0.2773, 0.9848, 0.7047], ["O", 0.1745, 0.9674, 0.8931], ["O", 0.5084, 0.1921, 0.8634], ["O", 0.7629, 0.8693, 0.4967], ["Si", 0.6203, 0.9147, 0.5088], ["O", 0.9488, 0.3732, 0.6727], ["O", 0.2407, 0.3779, 0.9624], ["Si", 0.7433, 0.8619, 0.6411], ["Si", 0.4603, 0.54, 0.8752], ["O", 0.9027, 0.8922, 0.4345], ["O", 0.3985, 0.6118, 0.9655], ["O", 0.269, 0.0068, 0.7544], ["O", 0.3629, 0.8217, 0.9945], ["Si", 0.2748, 0.4044, 0.4778], ["O", 0.2571, 0.2596, 0.8895], ["O", 0.2497, 0.2512, 0.469], ["O", 0.6274, 0.9183, 0.6654], ["O", 0.8361, 0.4693, 0.8091], ["O", 0.0466, 0.7746, 0.6032], ["O", 0.0134, 0.4512, 0.7592], ["O", 0.5267, 0.661, 0.8954], ["Si", 0.7267, 0.0741, 0.5766], ["Si", 0.9703, 0.1458, 0.9247], ["O", 0.7593, 0.6736, 0.8838], ["O", 0.8766, 0.334, 0.4375], ["O", 0.4397, 0.5956, 0.5367], ["Si", 0.8914, 0.9292, 0.4839], ["O", 0.1363, 0.8755, 0.804], ["O", 0.0595, 0.1131, 0.963], ["O", 0.6815, 0.8238, 0.8137], ["Si", 0.3024, 0.7228, 0.961], ["O", 0.3961, 0.5738, 0.8314], ["O", 0.1345, 0.4698, 0.6338], ["O", 0.1995, 0.6092, 0.5564], ["O", 0.9181, 0.2777, 0.9478], ["O", 0.1744, 0.6568, 0.978], ["Si", 0.1703, 0.8804, 0.5077], ["O", 0.6563, 0.1845, 0.599], ["O", 0.5315, 0.1073, 0.7086], ["O", 0.6447, 0.6629, 0.9669], ["O", 0.9258, 0.2482, 0.8043], ["O", 0.8615, 0.1229, 0.5616], ["Si", 0.6268, 0.2868, 0.6335], ["O", 0.9002, 0.5282, 0.4751], ["Si", 0.5277, 0.0457, 0.856], ["O", 0.5655, 0.6392, 0.4678], ["O", 0.8811, 0.1936, 0.7251], ["O", 0.8231, 0.0415, 0.7887], ["Si", 0.2643, 0.5401, 0.6392], ["O", 0.243, 0.4492, 0.762], ["Si", 0.1522, 0.1432, 0.484], ["O", 0.6818, 0.5901, 0.541], ["Si", 0.3516, 0.4554, 0.7286], ["O", 0.4257, 0.9752, 0.8829], ["Si", 0.7396, 0.9796, 0.9429], ["O", 0.6061, 0.9018, 0.7429], ["O", 0.2167, 0.8404, 0.5531], ["Si", 0.1271, 0.4711, 0.7913], ["O", 0.6652, 0.8622, 0.9224], ["O", 0.5641, 0.7962, 0.5316], ["Hf", 0.7717, 0.6541, 0.8203], ["Si", 0.1532, 0.2359, 0.8547], ["O", 0.2458, 0.69, 0.6289], ["O", 0.7085, 0.2753, 0.8347], ["Si", 0.0698, 0.7519, 0.8223], ["O", 0.5072, 0.9958, 0.8095], ["Si", 0.0637, 0.8668, 0.898], ["O", 0.3542, 0.4745, 0.9012], ["O", 0.1918, 0.1228, 0.8238], ["O", 0.3212, 0.0289, 0.9528], ["O", 0.9034, 0.5213, 0.611], ["O", 0.2161, 0.0228, 0.5021], ["O", 0.6589, 0.1462, 0.4389], ["Hf", 0.7342, 0.5663, 0.5978], ["O", 0.6689, 0.4119, 0.472], ["O", 0.1573, 0.4792, 0.4622], ["Si", 0.6108, 0.2956, 0.872], ["O", 0.7276, 0.2662, 0.6695], ["O", 0.8425, 0.3151, 0.5162], ["O", 0.6397, 0.0316, 0.5387], ["O", 0.9532, 0.939, 0.8752], ["Si", 0.4764, 0.617, 0.7918], ["Si", 0.1629, 0.0172, 0.7888], ["O", 0.396, 0.4227, 0.4514], ["O", 0.5633, 0.434, 0.8691], ["Si", 0.3243, 0.5251, 0.5556]]}, "structure_after_r2scan": {"lattice_angstrom": [[10.9, 0.0, 0.0], [0.0, 10.9, 0.0], [0.0, 0.0, 32.543]], "sites_fractional": [["Ga", 0.9998, 0.0064, 0.4044], ["Ga", 0.2283, 0.2248, 0.4097], ["Ga", 0.0026, 0.469, 0.4344], ["Ga", 0.2503, 0.7525, 0.4194], ["Ga", 0.5449, 0.0292, 0.4229], ["Ga", 0.746, 0.2461, 0.4097], ["Ga", 0.5404, 0.4818, 0.4429], ["Ga", 0.7845, 0.7779, 0.4064], ["P", 0.1178, 0.3759, 0.3771], ["P", 0.385, 0.1177, 0.3795], ["P", 0.1326, 0.8726, 0.3739], ["P", 0.3819, 0.6207, 0.3846], ["P", 0.6196, 0.3896, 0.3782], ["P", 0.8722, 0.1277, 0.3682], ["P", 0.6241, 0.878, 0.3763], ["P", 0.892, 0.6157, 0.381], ["Ga", 0.0032, 0.2544, 0.3323], ["Ga", 0.2574, 0.0023, 0.334], ["Ga", 0.0004, 0.7462, 0.3343], ["Ga", 0.2543, 0.5062, 0.3381], ["Ga", 0.5014, 0.2568, 0.3366], ["Ga", 0.747, 0.9965, 0.332], ["Ga", 0.4922, 0.7443, 0.3371], ["Ga", 0.7517, 0.5035, 0.3365], ["P", 0.125, 0.125, 0.2931], ["P", 0.375, 0.375, 0.2931], ["P", 0.125, 0.625, 0.2931], ["P", 0.375, 0.875, 0.2931], ["P", 0.625, 0.125, 0.2931], ["P", 0.875, 0.375, 0.2931], ["P", 0.625, 0.625, 0.2931], ["P", 0.875, 0.875, 0.2931], ["Ga", 0.0, 0.0, 0.2512], ["Ga", 0.25, 0.25, 0.2512], ["Ga", 0.0, 0.5, 0.2512], ["Ga", 0.25, 0.75, 0.2512], ["Ga", 0.5, 0.0, 0.2512], ["Ga", 0.75, 0.25, 0.2512], ["Ga", 0.5, 0.5, 0.2512], ["Ga", 0.75, 0.75, 0.2512], ["P", 0.125, 0.375, 0.2093], ["P", 0.375, 0.125, 0.2093], ["P", 0.125, 0.875, 0.2093], ["P", 0.375, 0.625, 0.2093], ["P", 0.625, 0.375, 0.2093], ["P", 0.875, 0.125, 0.2093], ["P", 0.625, 0.875, 0.2093], ["P", 0.875, 0.625, 0.2093], ["Ga", 0.0, 0.25, 0.1675], ["Ga", 0.25, 0.0, 0.1675], ["Ga", 0.0, 0.75, 0.1675], ["Ga", 0.25, 0.5, 0.1675], ["Ga", 0.5, 0.25, 0.1675], ["Ga", 0.75, 0.0, 0.1675], ["Ga", 0.5, 0.75, 0.1675], ["Ga", 0.75, 0.5, 0.1675], ["P", 0.125, 0.125, 0.1256], ["P", 0.375, 0.375, 0.1256], ["P", 0.125, 0.625, 0.1256], ["P", 0.375, 0.875, 0.1256], ["P", 0.625, 0.125, 0.1256], ["P", 0.875, 0.375, 0.1256], ["P", 0.625, 0.625, 0.1256], ["P", 0.875, 0.875, 0.1256], ["Ga", 0.9993, 0.0019, 0.0847], ["Ga", 0.2498, 0.2517, 0.0817], ["Ga", 0.9953, 0.5012, 0.0819], ["Ga", 0.2498, 0.7498, 0.0843], ["Ga", 0.497, 0.0009, 0.0855], ["Ga", 0.7433, 0.2621, 0.0827], ["Ga", 0.5097, 0.485, 0.0843], ["Ga", 0.7539, 0.7482, 0.0838], ["P", 0.1175, 0.3746, 0.0397], ["P", 0.3885, 0.1291, 0.0397], ["P", 0.1259, 0.8817, 0.0423], ["P", 0.3727, 0.6038, 0.0501], ["P", 0.6234, 0.3742, 0.0314], ["P", 0.8716, 0.1331, 0.0459], ["P", 0.6073, 0.858, 0.0471], ["P", 0.8806, 0.637, 0.036], ["Ga", 0.0047, 0.2335, 0.9993], ["Ga", 0.2824, 0.978, 0.0045], ["Ga", 0.0239, 0.7558, 0.9944], ["Ga", 0.2515, 0.5044, 0.9975], ["Ga", 0.5159, 0.2091, 0.9841], ["Ga", 0.7331, 0.999, 0.0188], ["Ga", 0.4975, 0.7106, 0.0036], ["Ga", 0.7318, 0.5384, 0.9946], ["O", 0.807, 0.9178, 0.9768], ["O", 0.7986, 0.4919, 0.9466], ["Si", 0.8065, 0.3686, 0.9216], ["O", 0.6148, 0.4167, 0.6169], ["O", 0.8687, 0.3835, 0.8766], ["O", 0.5979, 0.5934, 0.7993], ["Hf", 0.0107, 0.7873, 0.6619], ["O", 0.0229, 0.0676, 0.7642], ["O", 0.3785, 0.3191, 0.7189], ["Hf", 0.7914, 0.9417, 0.8398], ["O", 0.9009, 0.7801, 0.8177], ["O", 0.8243, 0.6401, 0.7589], ["Si", 0.8096, 0.4027, 0.4784], ["O", 0.847, 0.8556, 0.6659], ["O", 0.6302, 0.0733, 0.971], ["O", 0.0909, 0.6163, 0.8048], ["O", 0.3796, 0.9051, 0.695], ["Si", 0.8263, 0.3384, 0.8314], ["O", 0.1121, 0.3676, 0.8288], ["O", 0.2844, 0.4059, 0.5279], ["O", 0.0465, 0.1925, 0.5171], ["Si", 0.856, 0.4994, 0.7582], ["O", 0.2904, 0.799, 0.9184], ["O", 0.284, 0.5187, 0.6851], ["O", 0.4379, 0.2766, 0.9403], ["Si", 0.147, 0.7244, 0.5837], ["O", 0.0991, 0.1125, 0.4366], ["Si", 0.4022, 0.2001, 0.6898], ["O", 0.8729, 0.0737, 0.4844], ["Si", 0.5174, 0.9586, 0.7021], ["O", 0.436, 0.7679, 0.7871], ["O", 0.0142, 0.1873, 0.8803], ["O", 0.6482, 0.0254, 0.8667], ["O", 0.8199, 0.08, 0.9192], ["O", 0.277, 0.119, 0.6832], ["Si", 0.9692, 0.4896, 0.6483], ["Si", 0.3136, 0.3414, 0.9226], ["O", 0.5172, 0.9411, 0.469], ["Si", 0.8128, 0.3061, 0.6986], ["Si", 0.8958, 0.1388, 0.7702], ["O", 0.3298, 0.4909, 0.604], ["O", 0.1357, 0.9055, 0.6855], ["Si", 0.5375, 0.8755, 0.788], ["O", 0.0024, 0.877, 0.5047], ["O", 0.0208, 0.8271, 0.945], ["O", 0.7705, 0.415, 0.7296], ["O", 0.4251, 0.5506, 0.7476], ["O", 0.6821, 0.7171, 0.6281], ["Si", 0.2907, 0.9494, 0.9113], ["Si", 0.5435, 0.6521, 0.5184], ["Si", 0.8974, 0.176, 0.5207], ["O", 0.4635, 0.2502, 0.6475], ["O", 0.6768, 0.296, 0.9144], ["O", 0.0776, 0.7431, 0.8709], ["O", 0.737, 0.9424, 0.6009], ["O", 0.2099, 0.7859, 0.4717], ["O", 0.9809, 0.6132, 0.6768], ["Si", 0.6402, 0.7128, 0.9153], ["Si", 0.2523, 0.9813, 0.7033], ["O", 0.155, 0.9657, 0.8922], ["O", 0.4907, 0.1999, 0.862], ["O", 0.748, 0.8646, 0.4935], ["Si", 0.6069, 0.9123, 0.5067], ["O", 0.9228, 0.3656, 0.6716], ["O", 0.2269, 0.3796, 0.9606], ["Si", 0.7175, 0.8566, 0.641], ["Si", 0.4474, 0.5411, 0.8739], ["O", 0.8944, 0.8912, 0.4332], ["O", 0.3868, 0.609, 0.964], ["O", 0.2457, 0.0036, 0.7531], ["O", 0.3585, 0.8205, 0.9929], ["Si", 0.2689, 0.3974, 0.4787], ["O", 0.2408, 0.2573, 0.8885], ["O", 0.2415, 0.2445, 0.471], ["O", 0.6055, 0.9224, 0.6648], ["O", 0.8177, 0.4712, 0.8082], ["O", 0.0158, 0.7685, 0.6015], ["O", 0.9955, 0.4502, 0.7586], ["O", 0.5117, 0.6631, 0.8943], ["Si", 0.7113, 0.0665, 0.5759], ["Si", 0.9532, 0.1485, 0.9239], ["O", 0.7435, 0.6755, 0.8816], ["O", 0.8734, 0.3295, 0.438], ["O", 0.414, 0.6049, 0.5381], ["Si", 0.8781, 0.9252, 0.4826], ["O", 0.1176, 0.8748, 0.8041], ["O", 0.0443, 0.1135, 0.9613], ["O", 0.6605, 0.8271, 0.8135], ["Si", 0.2933, 0.7224, 0.96], ["O", 0.382, 0.5745, 0.8303], ["O", 0.108, 0.4629, 0.6326], ["O", 0.1729, 0.6022, 0.5564], ["O", 0.9035, 0.2804, 0.9472], ["O", 0.1669, 0.6571, 0.9786], ["Si", 0.1542, 0.8725, 0.5073], ["O", 0.6414, 0.1751, 0.5996], ["O", 0.5025, 0.1058, 0.7094], ["O", 0.634, 0.6648, 0.9655], ["O", 0.9099, 0.2511, 0.8033], ["O", 0.8481, 0.1147, 0.5625], ["Si", 0.6038, 0.2775, 0.6333], ["O", 0.8973, 0.5222, 0.4765], ["Si", 0.5065, 0.0526, 0.8552], ["O", 0.5458, 0.6322, 0.4693], ["O", 0.8556, 0.1899, 0.7258], ["O", 0.8034, 0.0435, 0.7918], ["Si", 0.235, 0.5375, 0.6391], ["O", 0.2243, 0.4464, 0.7628], ["Si", 0.1424, 0.1368, 0.4847], ["O", 0.6562, 0.5858, 0.5428], ["Si", 0.3278, 0.4561, 0.7279], ["O", 0.4035, 0.9826, 0.8816], ["Si", 0.7244, 0.9827, 0.9416], ["O", 0.5825, 0.9017, 0.7422], ["O", 0.1945, 0.8338, 0.5535], ["Si", 0.1076, 0.4707, 0.7914], ["O", 0.6521, 0.8637, 0.9207], ["O", 0.5496, 0.7968, 0.5308], ["Hf", 0.7527, 0.6571, 0.818], ["Si", 0.1358, 0.2354, 0.854], ["O", 0.2118, 0.6869, 0.6292], ["O", 0.6944, 0.2754, 0.8344], ["Si", 0.0494, 0.7519, 0.8223], ["O", 0.4878, 0.0008, 0.8087], ["Si", 0.0461, 0.8635, 0.8986], ["O", 0.3439, 0.47, 0.8992], ["O", 0.173, 0.123, 0.8225], ["O", 0.3034, 0.0286, 0.9524], ["O", 0.8757, 0.516, 0.6106], ["O", 0.2039, 0.0132, 0.5013], ["O", 0.653, 0.1415, 0.4382], ["Hf", 0.7059, 0.5613, 0.5994], ["O", 0.6657, 0.4093, 0.4719], ["O", 0.1536, 0.473, 0.4619], ["Si", 0.5966, 0.2998, 0.8714], ["O", 0.6988, 0.2623, 0.6714], ["O", 0.8346, 0.3081, 0.5167], ["O", 0.6293, 0.0302, 0.5361], ["O", 0.9311, 0.9322, 0.8773], ["Si", 0.4571, 0.6202, 0.79], ["Si", 0.142, 0.0159, 0.7882], ["O", 0.3913, 0.4091, 0.4523], ["O", 0.555, 0.4402, 0.867], ["Si", 0.3028, 0.5257, 0.5562]]}, "definitions": "The barrier for holes is the channel's valence edge less the insulator's, and that for electrons is the insulator's conduction edge less the channel's. By our own rule, the glass's valence edge passes over one filled level for every 20 anions, which in oxides usually puts it 0.2 to 0.7 eV under the highest, and with nitrogen can put it further. Its conduction edge passes over up to as many empty levels that are spread over fewer than ten atoms.", "run_times": ["r²SCAN and HSE06 on the channel's crystal in our DFT code (8 atoms): 15 s on 16 vCPUs (AMD EPYC).", "melt, quench and vibrations of the glass with PET-MAD, 6 runs (114 atoms): 2,569 to 2,647 s each on 4 vCPUs (AMD EPYC).", "r²SCAN relaxation of the glass in our DFT code, 6 runs (114 atoms): 123 to 323 s each on 16 vCPUs (AMD EPYC, Intel Xeon).", "levels of the glass in our DFT code, once with HSE06 and twice with dielectric-dependent PBE0, 6 runs (114 atoms): 223 to 369 s each on 16 vCPUs (AMD EPYC, Intel Xeon).", "melt and quench of the insulator on the channel with PET-MAD, 10 runs (232 atoms): 702 to 1,213 s each on 16 vCPUs (Intel Xeon).", "r²SCAN relaxation of the stack in our DFT code, 10 runs (232 atoms): 145 to 321 s each on 16 vCPUs (AMD EPYC, Intel Xeon)."]}